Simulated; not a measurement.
{"title": "Selective deposition: MoO₂Cl₂ [dichlorodioxomolybdenum] on a layer of the inhibitor aniline on bare Rh(111)", "layer": {"each_molecule_binds_by": "aniline → C₆H₆N* + ½ H₂", "molecules_in_the_full_cell": 3, "molecules_per_nm2": 3.0, "note": "The layer is taken as given here, whether or not it would form and last at a process's temperature."}, "notation": "A star marks what is bound to the surface, and an inhibitor's group is written as its formula in square brackets.", "series": [{"series": "Selective deposition: MoO₂Cl₂ [dichlorodioxomolybdenum] on a layer of aniline on each surface", "what_changes": "the surface"}, {"series": "Selective deposition: each precursor on a layer of aniline on bare Rh(111)", "what_changes": "the precursor"}, {"series": "Selective deposition: MoO₂Cl₂ [dichlorodioxomolybdenum] on a layer of each inhibitor on bare Rh(111)", "what_changes": "the inhibitor"}], "method": {"slab": "The slab was cut from the bulk crystal, with 4 atomic layers. The lowest 2 are held at the bulk's places. Learned potentials proposed the layer's packing. For this record DFT relaxed all but the 32 held atoms of the slab's 103 (Rh₆₄C₁₈H₁₈N₃), in a periodic cell of 10.71 by 10.71 Å at 120° (0.99 nm²) that is 27.5 Å high. Those atoms and that height are the full layer's.", "dft": "Plane-wave PAW DFT, with a cutoff of 540 eV (around which the plane waves fade out), a 2×2 mesh of k-points shifted from Γ by 0.5 and 0.5 of a step, Gaussian smearing of 0.2 eV and a dipole correction. Each gas is one molecule in a box, at the same cutoff. Structures were converged on r²SCAN+rVV10's own forces, to 0.05 eV/Å, or at worst 0.1, unless a doubt says otherwise, by our optimiser, in which a learned potential only chooses the next point. Each energy is then a single point with a search for lower electronic states, magnetic ones included. That search keeps the slab's magnetic order. The values in optB88-vdW and rev-vdW-DF2 are such single points on r²SCAN+rVV10's structures, and not those methods' own minima or saddles.", "search": "The structures were proposed by the potential PET-MAD (PET-MAD-S 1.6, learned from r²SCAN without spin), with D3(BJ) added. For binding, the whole precursor was dropped on the layer from up to 32 starts, and the lowest were briefly annealed with the layer. A reaction's own start counts as bound too, unless the potential's way in to it has a hump that would hinder it. A lower start behind such a hump is noted, or listed as a reaction if it binds by over 1.8 eV. Each search's energies count from the lowest, in DFT, of a few forms of the layer alone, among them any lower one that it had itself made. These reactions were searched, unless a note says otherwise: the sort that is fastest on the clean face and up to two others, at the roomiest places that the layer leaves, and the likeliest of a few sorts of attack on the inhibitor. For each, the precursor was lowered into the layer from up to 32 starts, held with its bonds half made, and annealed. The lowest structures were climbed to saddles, or scanned along those bonds. Where the top was low, the precursor was also drawn back out by stages, to look for a higher point on its way in. DFT then converged the best path's top and its products, but didn't follow the path between them. A saddle has a negative curvature in DFT along the reacting bonds, and may have soft unstable motions besides. Where none was reached, the top is a structure that springs held, without the springs' energy, which can lie above or below the true saddle. Where the way in has a top too, the values are for the one whose free energy at 500 K is estimated to be higher, and each rate takes whichever is higher by its own method and temperature. A second learned potential also annealed some of the best structures, and its structure is used where DFT found that clearly lower. A lower pose or path, or another reaction altogether, may exist.", "warnings": "The optimiser's points go through the program's interface for dynamics, which can warn of a trajectory's energy whenever the search jumps to an unrelated structure. A real change of electronic state at a given structure shows against its single point, and is then listed as a doubt.", "states": "All of these are r²SCAN+rVV10's, unless a key names another method. An atom's number is its place in the cell, and a bonded neighbour is any atom within about 1.3 times the sum of the covalent radii, which at a saddle can be a mere contact. Energies count from the surface before the step, with any arriving gas far away. Atoms' moments are Hirshfeld's. The dipole is the whole cell's, and is positive where its positive end is on top. The room above a site is the mean distance to the inhibitors' nearest heavy atom from points 1.5, 3 and 4.5 Å above it, each counted up to 6 Å. Positions are those of the precursor and the atoms that hold it, with the vacuum along +z.", "rates": "Rates are by transition-state theory, from each named method's energies on r²SCAN+rVV10's structures, with a value for each temperature. The spread is the range of the methods' logarithms. rev-vdW-DF2 and optB88-vdW are close kin, so their agreement shows little. Gases are ideal, with their translation, rigid rotation, symmetry number and spin. Vibrations from the clean face are r²SCAN+rVV10's harmonic ones for the same sort of state without the inhibitor, so they leave out any entropy that crowding takes. Estimated vibrations come from a rule of ours, which turns a gas's rigid motions into soft vibrations and is fitted to calculated ones, so their prefactors are only typical ones. On 919 calculated states, most of them outside that fit, it misses the free energy's thermal part by 12% on average (about 13-fold in a rate at 280 °C), and by far more with bulky ligands, so it's shifted to match a like calculated state where there is one. Every site is taken to cover 0.2 nm², to match the calculated one, to ignore its neighbours and to trap each molecule that strikes it while it's empty. Desorption follows from that by detailed balance. “At once” marks a constant over kT/h, about 10¹³ s⁻¹, where this theory fails and no spread is given. A reaction's rate is how fast an unreacted site is converted for good, if that were its only reaction. A product can fall back until its by-product leaves, or until a further step uses it up, which is assumed to take a second. Only the time that a site spends unreacted is counted, so a rate can exceed that step's. The rate includes the wait for a molecule, so it can't exceed the collisions, and methods that all reach that limit may still differ on the barrier. Tunnelling, other conformers and a weakly bound molecule's free gliding are left out, so the spread isn't the whole error. These are single steps on an ideal face, and not rates of growth."}, "known_errors": ["This method's transition states missed our check against measurements: r²SCAN+rVV10 put 18 of 19, mostly of small molecules on silicon and metals, lower against the gas than experiments do, and was off by 0.38 eV on average (76% of their mean size, or 3.7 decades in a rate at 250 °C), and rev-vdW-DF2 by 0.30 eV (59%). A second check judged r²SCAN+rVV10's mean errors by pass marks that we fixed beforehand. Its measurements are mostly of small molecules, and its desorptions mostly of weakly bound ones, near 200 K. The 55 free-energy barriers to desorption from metals were 22% off, mostly too high, which passes, but is no better than guessing one value for all (rev-vdW-DF2 was 30% off, mostly too low, and misses). Without Au and Ag r²SCAN+rVV10's error is 32%, which would miss. The 31 on bare oxides and graphite were 18% off, which passes (rev-vdW-DF2 was 29% off, and misses). The 20 prefactors of desorption were 1.5 decades off, mostly too high, which only just passes, but is no better than guessing one value for all. The 16 free-energy barriers to a first reaction on metals were 26% off, mostly too low, which misses (rev-vdW-DF2 was 26% off, mostly too low, and misses). The 14 free-energy barriers to a layer's decomposition on metals were 51% off, mostly too high, which misses, and is no better than guessing one value for all (rev-vdW-DF2 was 50% off, and misses). The worst was four times too high, in a perfect layer that left its fragments no free site, and 3 more layers gave no value. The 10 chances that a precursor reacts at a collision were 4.2 decades off, too high in 8, which misses, and is no better than guessing one value for all (rev-vdW-DF2 was 4.0 decades off, too high in 8, and misses). About half of those references are our estimates from the dose that saturates a face, whereas the calculation is for its best site. The 12 chances that H₂ or CH₄ reacts at a collision with a metal were 1.6 decades off, too high in 12, which passes (rev-vdW-DF2 was 1.0 decades off, too high in 10, and passes). The 43 full layers' densities were 27% off, which misses. On metals the outcome was right for 42 of 43 molecules that react on heating, and 18 of 27 that leave whole, which misses. Another 5 of its slowest cases hadn't ended. No rate was checked for a precursor of Mo, Ru or Hf, on a native oxide, or for any precursor on a layer.", "The layer is one packing in a small periodic cell, on an ideal slab, and a missing molecule repeats in every cell. A real layer has a range of gaps, and boundaries and dirt, and can spread aside to make room. A co-reactant can also change it, as by hydrolysing a silane's remaining ligands. So these numbers don't say whether a real film grows. No barrier in a layer has been checked against a measurement.", "Forty cases on layers were searched again, from another seed and with twice the effort. In r²SCAN+rVV10, 76 bound states moved by 0.06 eV on average (5% of the binding), and three were lower by 0.2 to 0.9 eV. 126 reactions' tops moved by 0.15 eV (13% of their mean distance from the gas's level): 12 were lower by 0.2 to 1.3 eV, and 14 higher by 0.2 to 1.0. So the fastest rate at 250 °C moved over a hundredfold on 17 of 75 faces. Both searches share their potentials and their rules for sites, and can miss the same path.", "Outside the rates, energies are electronic ones, extrapolated to no smearing, with no zero-point, thermal or entropy terms and no spin–orbit coupling. They hold for this slab and coverage, and the slab's size wasn't varied for this case.", "These are calculated steps on ideal slabs, and no forecast of whether or where a film grows, even where the methods agree. A rule that we built on such steps called 22 of 50 published cases of selective deposition rightly (44%), where always saying “no selectivity” gets 25."], "doubts": ["Some of these results are doubtful; see the notes after them."], "on_the_full_layer": {"the_layer_alone": {"room_above_the_roomiest_site_Å": 2.7, "moments_muB": {"cell": 6.98}, "work_function_eV": 3.72, "cell's_moment_by_method_muB": {"r²SCAN+rVV10": 7.0, "rev-vdW-DF2": 0.0, "optB88-vdW": 0.0}, "dipole_e_Å": 0.83}, "binding": {"value": {"quantity": "adsorption energy of the whole precursor, which is negative where it binds", "eV": {"r²SCAN+rVV10": -1.09, "optB88-vdW": -1.07, "rev-vdW-DF2": -0.87}, "agreement": "The slab's 3 methods with dispersion agree on the sign, and span 0.22 eV, or 20% of r²SCAN+rVV10's value."}, "held_by": "bonding of its Mo to an inhibitor's N, hydrogen bonding of its Cl to an inhibitor's H and hydrogen bonding of its O to an inhibitor's H", "shortest_distances_Å": {"its O to an inhibitor's H": 2.25, "its Cl to an inhibitor's H": 2.35, "its Mo to an inhibitor's N": 2.33}, "height_of_its_Mo_above_the_undisturbed_layer's_highest_heavy_atom_Å": -0.9, "bader_charge_of_the_bound_molecule_e": -0.29, "notes": ["In optB88-vdW the atoms' moments differ much from r²SCAN+rVV10's in the bound precursor and the layer alone.", "In rev-vdW-DF2 the atoms' moments differ much from r²SCAN+rVV10's in the bound precursor and the layer alone."]}, "reactions": [{"sort": "scission of its Mo–Cl bond", "equation": "MoO₂Cl₂ → MoO₂Cl* + Cl*", "outcome": "DFT converged a saddle, which in the learned potential leads from the whole precursor to the products. On the way in between the inhibitors, the potential found no hump that lay above both its own top of the reaction and a level 1.1 eV under the gas.", "values": [{"quantity": "energy of the saddle, from the layer and the gas apart", "eV": {"r²SCAN+rVV10": -0.3, "optB88-vdW": -0.28, "rev-vdW-DF2": -0.07}, "agreement": "The slab's 3 methods with dispersion agree on the sign, and span 0.23 eV, or 77% of r²SCAN+rVV10's value."}, {"quantity": "barrier, from the bound precursor to the saddle", "eV": {"r²SCAN+rVV10": 0.79, "optB88-vdW": 0.79, "rev-vdW-DF2": 0.8}, "agreement": "The slab's 3 methods with dispersion span 0.01 eV, or 1% of r²SCAN+rVV10's value."}, {"quantity": "reaction energy with all the products on the surface, from the layer and the gas apart", "eV": {"r²SCAN+rVV10": -1.03, "optB88-vdW": -0.99, "rev-vdW-DF2": -0.83}, "agreement": "The slab's 3 methods with dispersion agree on the sign, and span 0.20 eV, or 19% of r²SCAN+rVV10's value."}], "notes": ["In optB88-vdW the atoms' moments differ much from r²SCAN+rVV10's in the reaction's top, the products on the surface and the layer alone.", "In rev-vdW-DF2 the atoms' moments differ much from r²SCAN+rVV10's in the reaction's top, the products on the surface and the layer alone."], "states": [{"state": "the reaction's top", "energy_eV": -0.3, "lengths_Å": {"Mo104–Cl108": 2.75, "Cl108–Rh59": 2.75}, "height_of_its_Mo_above_the_undisturbed_layer's_highest_heavy_atom_Å": -1.0, "bonded_neighbours_Å": {"Rh59": "N91 2.11, 9 Rh at 2.61 to 2.91, Cl108 2.75", "Mo104": "O106 1.69, O105 1.69, N78 2.08, Cl107 2.29, Cl108 2.75", "Cl108": "Mo104 2.75, Rh59 2.75"}, "bader_charges_e": {"Rh59": 0.22, "Mo104": 2.46, "Cl108": -0.59}, "moments_muB": {"cell": 6.23, "Rh59": -0.36, "Mo104": -0.01, "Cl108": -0.04}, "work_function_eV": 4.82, "dipole_e_Å": 0.22}, {"state": "the products on the surface", "energy_eV": -1.03, "lengths_Å": {"Mo104–Cl108": 4.39, "Cl108–Rh59": 2.49}, "height_of_its_Mo_above_the_undisturbed_layer's_highest_heavy_atom_Å": -0.8, "bonded_neighbours_Å": {"Rh59": "N91 2.12, Cl108 2.49, 9 Rh at 2.59 to 2.89", "Mo104": "O106 1.69, O105 1.70, N78 1.94, Cl107 2.29", "Cl108": "Rh64 2.41, Rh59 2.49"}, "bader_charges_e": {"Rh59": 0.23, "Mo104": 2.46, "Cl108": -0.49}, "moments_muB": {"cell": 6.9, "Rh59": -0.22, "Mo104": 0.0, "Cl108": -0.03}, "work_function_eV": 4.51, "dipole_e_Å": 0.39}]}, {"sort": "scission of its Mo–O bond", "equation": "MoO₂Cl₂ → MoOCl₂* + O*", "outcome": "DFT converged a saddle. On the way in between the inhibitors, the potential found no hump that lay above both its own top of the reaction and a level 1.1 eV under the gas.", "doubts": ["Some of these results are doubtful; see the notes after them."], "values": [{"quantity": "energy of the saddle, from the layer and the gas apart", "eV": {"r²SCAN+rVV10": 0.34, "optB88-vdW": 0.28, "rev-vdW-DF2": 0.55}, "agreement": "The slab's 3 methods with dispersion agree on the sign, and span 0.27 eV, or 79% of r²SCAN+rVV10's value."}, {"quantity": "barrier, from the bound precursor to the saddle", "eV": {"r²SCAN+rVV10": 1.43, "optB88-vdW": 1.34, "rev-vdW-DF2": 1.42}, "agreement": "The slab's 3 methods with dispersion span 0.09 eV, or 6% of r²SCAN+rVV10's value."}, {"quantity": "reaction energy with all the products on the surface, from the layer and the gas apart", "eV": {"r²SCAN+rVV10": -0.33, "optB88-vdW": -0.21, "rev-vdW-DF2": 0.06}, "agreement": "The slab's 3 methods with dispersion disagree on the sign, and span 0.39 eV, or 118% of r²SCAN+rVV10's value."}], "notes": ["In optB88-vdW the atoms' moments differ much from r²SCAN+rVV10's in the reaction's top, the products on the surface and the layer alone.", "In rev-vdW-DF2 the atoms' moments differ much from r²SCAN+rVV10's in the reaction's top, the products on the surface and the layer alone."], "states": [{"state": "the reaction's top", "energy_eV": 0.34, "lengths_Å": {"Mo104–O106": 1.99, "O106–Rh63": 2.29}, "height_of_its_Mo_above_the_undisturbed_layer's_highest_heavy_atom_Å": -2.0, "bonded_neighbours_Å": {"Rh63": "O106 2.29, 9 Rh at 2.58 to 2.85", "Mo104": "O105 1.69, O106 1.99, N78 2.14, N91 2.25, Cl108 2.32, Cl107 2.39, Rh59 3.16", "O106": "Mo104 1.99, Rh59 2.08, Rh63 2.29"}, "bader_charges_e": {"Rh63": 0.1, "Mo104": 2.37, "O106": -1.02}, "moments_muB": {"cell": 7.35, "Rh63": -0.14, "Mo104": 0.2, "O106": 0.0}, "work_function_eV": 5.07, "dipole_e_Å": 0.08}, {"state": "the products on the surface", "energy_eV": -0.33, "lengths_Å": {"Mo104–O106": 3.6, "O106–Rh63": 2.0}, "height_of_its_Mo_above_the_undisturbed_layer's_highest_heavy_atom_Å": -1.5, "bonded_neighbours_Å": {"Rh63": "O106 2.00, 9 Rh at 2.61 to 2.82", "Mo104": "O105 1.67, N78 2.07, N91 2.24, Cl108 2.30, Cl107 2.35", "O106": "Rh64 1.98, Rh63 2.00, Rh59 2.01"}, "bader_charges_e": {"Rh63": 0.18, "Mo104": 2.21, "O106": -0.85}, "moments_muB": {"cell": 6.16, "Rh63": -0.07, "Mo104": -0.81, "O106": 0.0}, "work_function_eV": 4.95, "dipole_e_Å": 0.15}], "notes_on_the_results": {"doubts": ["Its saddle wasn't followed down to the reactants and the products."]}}, {"sort": "an attack at the N that anchors the inhibitor, with a ligand going to the face's Rh", "equation": "[C₆H₆N]* + MoO₂Cl₂ → Cl* + [C₆H₆N]MoO₂Cl"}], "rates": {"celsius": [250, 400, 550], "gas_pressure_Pa": 10, "log10_collisions_with_a_site_per_second": [4.2, 4.2, 4.1], "the_whole_molecule": {"vibrations": "estimated", "entropy_of_adsorption_J_per_mol_K_at_400_C_and_1_bar": -174, "desorption": {"log10_prefactor_per_second_at_400_C": 17.1, "arrhenius_activation_energy_eV_at_400_C": {"r²SCAN+rVV10": 0.96, "rev-vdW-DF2": 0.74, "optB88-vdW": 0.94}, "log10_rate_constant_per_second": {"r²SCAN+rVV10": [7.7, 9.8, 11.1], "rev-vdW-DF2": [9.8, 11.5, 12.5], "optB88-vdW": [7.9, 10.0, 11.3], "spread": [2.1, 1.7, 1.4]}}, "log10_share_of_sites_taken_if_it_did_not_react": {"r²SCAN+rVV10": [-3.5, -5.7, -7.0], "rev-vdW-DF2": [-5.6, -7.3, -8.4], "optB88-vdW": [-3.7, -5.8, -7.2], "spread": [2.1, 1.6, 1.4]}}, "reactions": [{"equation": "MoO₂Cl₂ → MoO₂Cl* + Cl*", "note": "By r²SCAN+rVV10 at 250 °C its product mostly falls back, so its rate rests on the assumed further step, and would be higher if that is quicker.", "vibrations": "from the clean face and estimated", "over_its_transition_state_from_the_bound_molecule": {"log10_prefactor_per_second_at_400_C": 13.2, "log10_rate_constant_per_second": {"r²SCAN+rVV10": [5.0, 6.8, 8.0], "rev-vdW-DF2": [5.0, 6.8, 8.0], "optB88-vdW": [5.1, 6.9, 8.1], "spread": [0.1, 0.1, 0.1]}}, "log10_rate_per_site_per_second_if_it_were_the_only_reaction": {"r²SCAN+rVV10": [-4.1, -6.1, -7.4], "rev-vdW-DF2": [-6.0, -7.6, -8.6], "optB88-vdW": [-4.5, -6.4, -7.6], "spread": [1.9, 1.5, 1.2]}}, {"equation": "MoO₂Cl₂ → MoOCl₂* + O*", "note": "By r²SCAN+rVV10 at 250 °C its product mostly falls back, so its rate rests on the assumed further step, and would be higher if that is quicker.", "vibrations": "estimated", "over_its_transition_state_from_the_bound_molecule": {"log10_prefactor_per_second_at_400_C": 13.2, "log10_rate_constant_per_second": {"r²SCAN+rVV10": [-1.1, 2.1, 4.1], "rev-vdW-DF2": [-1.0, 2.1, 4.2], "optB88-vdW": [-0.3, 2.7, 4.6], "spread": [0.8, 0.6, 0.5]}}, "log10_rate_per_site_per_second_if_it_were_the_only_reaction": {"r²SCAN+rVV10": [-10.8, -11.4, -11.7], "rev-vdW-DF2": [-14.6, -14.3, -14.0], "optB88-vdW": [-12.0, -12.3, -12.4], "spread": [3.8, 2.9, 2.3]}}, {"equation": "[C₆H₆N]* + MoO₂Cl₂ → Cl* + [C₆H₆N]MoO₂Cl, where the inhibitor's group is in square brackets", "vibrations": "estimated", "over_its_transition_state_from_the_bound_molecule": {"log10_prefactor_per_second_at_400_C": 13.2, "arrhenius_activation_energy_eV_at_400_C": {"r²SCAN+rVV10": 1.08, "rev-vdW-DF2": 0.99, "optB88-vdW": 0.95}, "log10_rate_constant_per_second": {"r²SCAN+rVV10": [2.8, 5.1, 6.6], "rev-vdW-DF2": [3.7, 5.8, 7.2], "optB88-vdW": [4.0, 6.1, 7.4], "spread": [1.2, 1.0, 0.8]}}, "log10_reverse_rate_constant_per_second": {"r²SCAN+rVV10": [10.7, 11.2, 11.6], "rev-vdW-DF2": [11.4, 11.8, 12.1], "optB88-vdW": [10.8, 11.4, 11.7], "spread": [0.7, 0.6, 0.5]}, "log10_chance_that_a_colliding_molecule_reacts_before_it_leaves": {"r²SCAN+rVV10": [-4.9, -4.7, -4.5], "rev-vdW-DF2": [-6.1, -5.7, -5.3], "optB88-vdW": [-3.9, -3.9, -3.9], "spread": [2.2, 1.8, 1.4]}, "log10_rate_per_site_per_second_if_it_were_the_only_reaction": {"r²SCAN+rVV10": [-0.7, -0.6, -0.4], "rev-vdW-DF2": [-1.9, -1.5, -1.2], "optB88-vdW": [0.3, 0.2, 0.2], "spread": [2.2, 1.7, 1.4]}}]}}, "on_the_layer_with_one_molecule_missing": {"the_layer_alone": {"room_above_the_roomiest_site_Å": 3.3, "moments_muB": {"cell": 6.11}, "work_function_eV": 3.94, "cell's_moment_by_method_muB": {"r²SCAN+rVV10": 6.1, "rev-vdW-DF2": 0.0, "optB88-vdW": 0.0}, "dipole_e_Å": 0.71}, "binding": {"value": {"quantity": "adsorption energy of the whole precursor, which is negative where it binds", "eV": {"r²SCAN+rVV10": -2.77, "optB88-vdW": -2.33, "rev-vdW-DF2": -2.31}, "agreement": "The slab's 3 methods with dispersion agree on the sign, and span 0.46 eV, or 17% of r²SCAN+rVV10's value."}, "held_by": "bonding of its Mo to the face's Rh, bonding of its O to the face's Rh, bonding of its Cl to the face's Rh and hydrogen bonding of its O to an inhibitor's H", "shortest_distances_Å": {"its O to the face's Rh": 2.05, "its Mo to the face's Rh": 2.55}, "height_of_its_Mo_above_the_undisturbed_layer's_highest_heavy_atom_Å": 0.1, "bader_charge_of_the_bound_molecule_e": -0.83, "notes": ["In optB88-vdW the atoms' moments differ much from r²SCAN+rVV10's in the bound precursor and the layer alone.", "In rev-vdW-DF2 the atoms' moments differ much from r²SCAN+rVV10's in the bound precursor and the layer alone."]}, "reactions": [{"sort": "scission of its Mo–Cl bond", "equation": "MoO₂Cl₂ → MoO₂Cl* + Cl*", "outcome": "DFT converged a saddle, which in the learned potential leads from the whole precursor to the products. On the way in between the inhibitors, the potential found no hump that lay above both its own top of the reaction and a level 1.1 eV under the gas.", "values": [{"quantity": "energy of the saddle, from the layer and the gas apart", "eV": {"r²SCAN+rVV10": -1.81, "optB88-vdW": -1.45, "rev-vdW-DF2": -1.34}, "agreement": "The slab's 3 methods with dispersion agree on the sign, and span 0.47 eV, or 26% of r²SCAN+rVV10's value."}, {"quantity": "barrier, from the bound precursor to the saddle", "eV": {"r²SCAN+rVV10": 0.96, "optB88-vdW": 0.88, "rev-vdW-DF2": 0.97}, "agreement": "The slab's 3 methods with dispersion span 0.09 eV, or 9% of r²SCAN+rVV10's value."}, {"quantity": "reaction energy with all the products on the surface, from the layer and the gas apart", "eV": {"r²SCAN+rVV10": -1.87, "optB88-vdW": -1.6, "rev-vdW-DF2": -1.42}, "agreement": "The slab's 3 methods with dispersion agree on the sign, and span 0.45 eV, or 24% of r²SCAN+rVV10's value."}], "notes": ["In optB88-vdW the atoms' moments differ much from r²SCAN+rVV10's in the reaction's top, the products on the surface and the layer alone.", "In rev-vdW-DF2 the atoms' moments differ much from r²SCAN+rVV10's in the reaction's top, the products on the surface and the layer alone."], "states": [{"state": "the reaction's top", "energy_eV": -1.81, "lengths_Å": {"Mo91–Cl95": 2.99, "Cl95–Rh55": 2.34}, "height_of_its_Mo_above_the_undisturbed_layer's_highest_heavy_atom_Å": 0.4, "bonded_neighbours_Å": {"Rh55": "Cl95 2.34, 9 Rh at 2.61 to 2.70", "Mo91": "O92 1.70, O93 1.72, Cl94 2.32, Cl95 2.99, Rh59 2.43", "Cl95": "Rh55 2.34, Rh50 2.63, Mo91 2.99"}, "bader_charges_e": {"Rh55": 0.09, "Mo91": 2.18, "Cl95": -0.51}, "moments_muB": {"cell": 6.81, "Rh55": -0.13, "Mo91": 0.01, "Cl95": -0.02}, "work_function_eV": 4.94, "dipole_e_Å": 0.16}, {"state": "the products on the surface", "energy_eV": -1.87, "lengths_Å": {"Mo91–Cl95": 3.4, "Cl95–Rh55": 2.39}, "height_of_its_Mo_above_the_undisturbed_layer's_highest_heavy_atom_Å": 0.3, "bonded_neighbours_Å": {"Rh55": "Cl95 2.39, 9 Rh at 2.63 to 2.72", "Mo91": "O92 1.71, O93 1.72, Cl94 2.30, Rh59 2.36", "Cl95": "Rh55 2.39, Rh50 2.40"}, "bader_charges_e": {"Rh55": 0.08, "Mo91": 2.16, "Cl95": -0.48}, "moments_muB": {"cell": 7.4, "Rh55": -0.12, "Mo91": 0.01, "Cl95": -0.01}, "work_function_eV": 4.73, "dipole_e_Å": 0.27}], "positions_Å": {"the reaction's top": "Rh50 4.05 -0.77 12.60; Rh55 5.37 1.58 12.48; Rh59 8.02 1.56 12.67; Mo91 7.86 1.55 15.09; O92 7.73 -0.04 15.67; O93 9.42 2.12 15.53; Cl94 6.51 2.92 16.39; Cl95 5.07 0.62 14.59"}}], "not_searched": ["No further reaction was searched, since in the learned potential the precursor reacts freely with the face itself."], "rates": {"celsius": [250, 400, 550], "gas_pressure_Pa": 10, "log10_collisions_with_a_site_per_second": [4.2, 4.2, 4.1], "the_whole_molecule": {"vibrations": "estimated", "entropy_of_adsorption_J_per_mol_K_at_400_C_and_1_bar": -174, "desorption": {"log10_prefactor_per_second_at_400_C": 17.1, "arrhenius_activation_energy_eV_at_400_C": {"r²SCAN+rVV10": 2.64, "rev-vdW-DF2": 2.19, "optB88-vdW": 2.21}, "log10_rate_constant_per_second": {"r²SCAN+rVV10": [-8.4, -2.7, 0.9], "rev-vdW-DF2": [-4.0, 0.7, 3.6], "optB88-vdW": [-4.2, 0.5, 3.5], "spread": [4.4, 3.4, 2.7]}}, "log10_share_of_sites_taken_if_it_did_not_react": {"r²SCAN+rVV10": [0.0, 0.0, 0.0], "rev-vdW-DF2": [0.0, 0.0, -0.1], "optB88-vdW": [0.0, 0.0, -0.1], "spread": [0.0, 0.0, 0.1]}}, "reactions": [{"equation": "MoO₂Cl₂ → MoO₂Cl* + Cl*", "note": "By r²SCAN+rVV10 at 250 °C its product mostly falls back, so its rate rests on the assumed further step, and would be higher if that is quicker, as when its parts move apart on the metal or one of them desorbs.", "vibrations": "from the clean face and estimated", "over_its_transition_state_from_the_bound_molecule": {"log10_prefactor_per_second_at_400_C": 13.2, "arrhenius_activation_energy_eV_at_400_C": {"r²SCAN+rVV10": 1.01, "rev-vdW-DF2": 1.03, "optB88-vdW": 0.94}, "log10_rate_constant_per_second": {"r²SCAN+rVV10": [3.5, 5.6, 7.0], "rev-vdW-DF2": [3.3, 5.5, 6.9], "optB88-vdW": [4.2, 6.2, 7.5], "spread": [0.9, 0.7, 0.6]}}, "log10_reverse_rate_constant_per_second": {"r²SCAN+rVV10": [12.1, 12.4, 12.5], "rev-vdW-DF2": [11.9, 12.2, 12.4], "optB88-vdW": [11.3, 11.7, 12.0], "spread": [0.8, 0.7, 0.5]}, "log10_rate_of_first_reaching_its_product_per_site_per_second": {"r²SCAN+rVV10": [3.4, 4.1, 4.1], "rev-vdW-DF2": [3.3, 4.1, 4.1], "optB88-vdW": [3.9, 4.2, 4.1], "spread": [0.6, 0.1, 0.0]}, "log10_rate_per_site_per_second": {"r²SCAN+rVV10": [-8.7, -6.7, -5.5], "rev-vdW-DF2": [-8.6, -6.7, -5.6], "optB88-vdW": [-7.1, -5.5, -4.6], "spread": [1.6, 1.2, 1.0]}}]}}, "notes_on_the_results": {"doubts": ["In r²SCAN+rVV10 this slab is slightly lower with weak magnetic moments, which are probably an artefact of the functional."]}, "run_times": ["annealing of the layer with the learned potential PET-MAD and D3(BJ), 2 runs (90 to 103 atoms): 322 to 339 s each on 16 vCPUs (AMD EPYC).", "search for the precursor's poses on the layer with the learned potential PET-MAD and D3(BJ), 2 runs (95 to 108 atoms): 485 to 675 s each on 16 vCPUs (AMD EPYC).", "search for the precursor's reaction in the layer with the learned potential PET-MAD and D3(BJ), 4 runs (95 to 108 atoms): 1,484 to 2,068 s each on 16 vCPUs (AMD EPYC).", "r²SCAN+rVV10 relaxation of a molecule in the DFT code, with the learned potential PET-MAD choosing the steps, 2 runs (5 to 17 atoms): 22 to 132 s each on 8 vCPUs (AMD EPYC, Intel Xeon).", "r²SCAN+rVV10 single point of a molecule in the DFT code, with a search for lower electronic states, 2 runs (5 to 17 atoms): 33 to 198 s each on 8 vCPUs (AMD EPYC, Intel Xeon).", "r²SCAN+rVV10 relaxation, with the learned potential PET-MAD choosing the steps, 14 runs (90 to 108 atoms): 543 to 1,837 s each on 16 vCPUs (AMD EPYC, Intel Xeon).", "anneals by molecular dynamics, and relaxations with a learned potential, and not DFT, 9 runs (95 to 108 atoms): 91 to 206 s each on one shared H100.", "r²SCAN+rVV10 single point, with a search for lower electronic states, 14 runs (90 to 108 atoms): 302 to 1,383 s each on 16 vCPUs (AMD EPYC, Intel Xeon).", "r²SCAN+rVV10 search for a saddle in the DFT code, with the learned potential PET-MAD choosing the steps, 6 runs (95 to 108 atoms): 1,004 to 2,666 s each on 16 vCPUs (AMD EPYC, Intel Xeon).", "rev-vdW-DF2 single point, with a search for lower electronic states, 14 runs (90 to 108 atoms): 189 to 746 s each on 16 vCPUs (AMD EPYC, Intel Xeon).", "optB88-vdW single point, with a search for lower electronic states, 14 runs (90 to 108 atoms): 146 to 723 s each on 16 vCPUs (AMD EPYC, Intel Xeon).", "rev-vdW-DF2 single point of a molecule in the DFT code, with a search for lower electronic states, 2 runs (5 to 17 atoms): 16 to 37 s each on 8 vCPUs (AMD EPYC).", "optB88-vdW single point of a molecule in the DFT code, with a search for lower electronic states, 2 runs (5 to 17 atoms): 15 to 94 s each on 8 vCPUs (AMD EPYC, Intel Xeon)."]}